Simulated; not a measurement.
{"formula": "CdF2", "space_group": "Fm-3m", "property": "the optical frequencies, with the atoms that move in each", "method": {"name": "lattice dynamics at Γ, starting from the crystal as relaxed in LDA", "program": "our DFT code", "run_in": "LDA", "as_run": ["Our DFT code calculated the vibrations at Γ by perturbation theory in LDA, for the relaxed crystal."], "in_general": "The harmonic frequencies at the zone centre of the primitive cell are calculated in the ground state's own method and magnetic order, for a metal or an insulator. They leave out the longitudinal shift, anharmonicity and the rest of the zone, so they can't show that a crystal is stable. Against 15 or more crystals' measurements, r²SCAN's and HSE06's highest frequency was typically 2 or 3% off, more if soft. Our DFT code gives the force constants, or VASP the forces on displaced atoms, from which our own scripts take them. The scripts impose the crystal's symmetry and the acoustic sum rule, and find the modes."}, "notes": ["Our DFT code calculated the vibrations at Γ by perturbation theory in LDA, for the relaxed crystal."], "values": {"lowest_optical_vibration_at_Γ_in_cm⁻¹": 237, "highest_vibration_at_Γ_without_the_longitudinal_shift_in_cm⁻¹": 319}, "structure": {"cell": {"a": 5.297}, "sites": [["Cd", "4a", 0, 0, 0], ["F", "8c", 0.25, 0.25, 0.25]], "relaxed_in": "LDA", "starting_structure": "a measured one from the Crystallography Open Database"}, "notes_on_the_results": {"notes": ["Optical vibrations at Γ in cm⁻¹, each with the element that has the largest share of its kinetic energy: 237 (×3, 75% F), 319 (×3, 100% F). In a polar crystal these are the transverse frequencies.", "Each element's frequency in cm⁻¹, if one of its atoms moved in every primitive cell, all in step, with the other atoms held, as a root mean square over sites and directions: Cd 119 and F 268. That leaves out the forces between an atom and its own copies, the nearest 3.7 Å away, so an atom that moved alone could be far faster. The root mean square of all the frequencies at Γ, with the three acoustic ones as zero, is 230 cm⁻¹."]}, "run_times": {"this_calculation": ["Our DFT code, LDA DFPT Γ-point phonons with their ground state (3 atoms, 6×6×6 k-mesh): 3 s on 4 vCPUs (Intel Xeon)."]}}